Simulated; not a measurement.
{"material": "amorphous Al₀.₇Ba₀.₃O₁.₃₅ on 4H-SiC", "family": "amorphous insulators on GaN and silicon carbide", "design": {"channel": "4H-SiC", "host": "Al", "guest": "Ba", "share": 0.3, "nitrogen": 0}, "what": "one cell of amorphous Al₀.₇Ba₀.₃O₁.₃₅", "formula": "Al34Ba14O65", "method": "Quenched from the melt with the learned potential PET-MAD, which also gave the vibrations, and relaxed with its cell in r²SCAN (our DFT code). The gap with vibrations is from one snapshot, so its difference from the gap at rest is noisy. A gap is at Γ. It passes over one filled level for every 20 anions, and up to as many empty ones that are spread over fewer than ten atoms. Our DFT code is version 0.2.0, and VASP is version 6.6.1, in our patched build r10. PET-MAD gives forces in two ways, as the gradient of its energy and by a quicker direct prediction, which needn't agree with it. This cell was quenched with the gradient, and the glasses in the method's own check against measurements with the direct forces. The optical permittivity is from r²SCAN in VASP.", "check_against_measurements": {"summary": "Barriers for holes were compared with 18 photoemission values from three groups, mostly of simple oxides on GaN. A change of insulator within one group's values was 0.63 eV off, against 1.03 eV for predicting no change, but among the metal oxides alone it was hardly better than predicting no change. Barriers for electrons failed the same check (1.6 eV off, no better than no change), and oxynitrides, the interface's own dipole and the other properties are unchecked.", "properties": {"barrier for holes": {"bar": "missed, with an error in a change of 0.63 eV, where 0.5 was allowed and predicting no change gives 1.03", "least_change_taken_as_resolved": "0.65 eV"}}, "failed": {"barrier for electrons": "an error in a change of 1.63 eV, against a bar of 0.50 and 1.60 for predicting no change"}}, "known_limit": "Against 12 measured cases on GaN and SiC, ten of this method's conduction edges were within about 0.8 eV, as often high as low. MgO's was about 3 eV too low, and that of an oxide of Al and Ti 1.5 eV too high. So a change in the barrier for electrons between insulators was no better than predicting none.", "caveats": ["By our own rule, a cell is partly crystallised if its cations' strongest Bragg peak is over half a perfect crystal's. Glassy ones have 0.15 to 0.4 of it, and some lie between.", "The hybrid's gaps of these glasses can miss those of real films by about 2 eV either way. Silica's is 9.9 eV against a measured 8.9 (Afanas'ev and Stesmans, 2000), and MgO's barriers on GaN are 2.3 eV for holes and 0.1 for electrons, against a measured 1.2 and 2.8 (Supardan and colleagues, 2019)."], "quench_ps": 13.8, "partly_crystallised": false, "density_g_cm3": 3.724, "optical_permittivity_zz": 2.768, "gap_ev": {"r2scan": 3.698, "hse06": 4.723, "dielectric_dependent_pbe0": 6.509, "dielectric_dependent_pbe0_with_vibrations": 6.037}, "cations": {"Al": {"anions_around": 4.059, "median_bond_angstrom": 1.77}, "Ba": {"anions_around": 6.071, "median_bond_angstrom": 2.772}}, "largest_force_left_ev_angstrom": 0.044, "structure_from_learned_potential": {"lattice_angstrom": [[12.024, 0.0, 0.0], [0.0, 12.024, 0.0], [0.0, 0.0, 12.024]], "sites_fractional": [["Ba", 0.8759, 0.3163, 0.2655], ["Al", 0.6759, 0.973, 0.9718], ["Al", 0.0837, 0.8333, 0.6833], ["Al", 0.1675, 0.3583, 0.2439], ["Al", 0.9527, 0.9179, 0.4482], ["O", 0.8027, 0.1718, 0.5142], ["O", 0.5913, 0.2403, 0.1976], ["O", 0.4598, 0.2231, 0.9891], ["Al", 0.0305, 0.5814, 0.6037], ["Ba", 0.3152, 0.7364, 0.5342], ["O", 0.7037, 0.4712, 0.2235], ["O", 0.7911, 0.3942, 0.4893], ["Al", 0.4562, 0.7273, 0.7928], ["O", 0.6465, 0.8692, 0.0663], ["O", 0.2087, 0.9044, 0.7235], ["O", 0.4385, 0.838, 0.6979], ["O", 0.7358, 0.9262, 0.8506], ["O", 0.891, 0.5015, 0.1011], ["O", 0.2903, 0.3449, 0.166], ["Al", 0.0508, 0.1016, 0.2445], ["O", 0.0282, 0.9149, 0.5749], ["Al", 0.5663, 0.569, 0.4224], ["Al", 0.335, 0.4528, 0.0809], ["Al", 0.9913, 0.1482, 0.9987], ["Ba", 0.4423, 0.7793, 0.0736], ["O", 0.9772, 0.7998, 0.3635], ["Ba", 0.2902, 0.1462, 0.6405], ["O", 0.2862, 0.586, 0.1084], ["O", 0.9364, 0.2874, 0.6752], ["Al", 0.4815, 0.1371, 0.8686], ["O", 0.3399, 0.7752, 0.8765], ["Al", 0.718, 0.7401, 0.0738], ["Al", 0.4716, 0.0412, 0.4102], ["O", 0.4988, 0.5535, 0.2966], ["O", 0.1431, 0.2894, 0.8106], ["O", 0.9924, 0.8122, 0.7993], ["O", 0.7317, 0.7465, 0.7011], ["Ba", 0.6258, 0.8398, 0.5422], ["O", 0.8125, 0.9359, 0.4808], ["Ba", 0.0981, 0.8742, 0.0116], ["O", 0.0881, 0.4797, 0.2175], ["Al", 0.0736, 0.3391, 0.6969], ["O", 0.7029, 0.6112, 0.4278], ["Al", 0.8168, 0.56, 0.2111], ["Al", 0.9329, 0.7754, 0.2288], ["O", 0.9921, 0.0301, 0.357], ["O", 0.1155, 0.6969, 0.6371], ["O", 0.0152, 0.0334, 0.9193], ["O", 0.0801, 0.4548, 0.9817], ["Al", 0.5508, 0.3011, 0.0743], ["Al", 0.6221, 0.1012, 0.2171], ["O", 0.6106, 0.0494, 0.4673], ["O", 0.8827, 0.5953, 0.5763], ["O", 0.3853, 0.0252, 0.8553], ["O", 0.3923, 0.9243, 0.4461], ["O", 0.1115, 0.2282, 0.0208], ["Al", 0.8853, 0.2909, 0.5376], ["Ba", 0.6077, 0.2563, 0.5739], ["O", 0.6622, 0.5246, 0.6942], ["O", 0.4191, 0.1669, 0.4674], ["O", 0.2229, 0.3806, 0.3753], ["O", 0.2535, 0.8051, 0.1616], ["O", 0.5713, 0.7402, 0.8755], ["O", 0.0942, 0.2369, 0.2526], ["O", 0.9021, 0.8963, 0.1526], ["Ba", 0.4228, 0.342, 0.3497], ["Ba", 0.8796, 0.4139, 0.8928], ["O", 0.1483, 0.0171, 0.1811], ["Al", 0.1174, 0.375, 0.4716], ["Al", 0.703, 0.7849, 0.8369], ["Al", 0.0625, 0.579, 0.3346], ["O", 0.8746, 0.5956, 0.7967], ["O", 0.1915, 0.659, 0.3405], ["O", 0.0625, 0.4841, 0.7063], ["O", 0.6673, 0.3169, 0.9861], ["O", 0.5252, 0.455, 0.5173], ["O", 0.6217, 0.0974, 0.9073], ["Al", 0.5371, 0.5581, 0.626], ["Al", 0.7827, 0.6112, 0.6868], ["Al", 0.5795, 0.5304, 0.1783], ["Ba", 0.4973, 0.4137, 0.8493], ["O", 0.939, 0.124, 0.1423], ["O", 0.4891, 0.4369, 0.0939], ["O", 0.0456, 0.6772, 0.1846], ["Ba", 0.2921, 0.1352, 0.0989], ["O", 0.2975, 0.41, 0.9457], ["O", 0.7217, 0.0733, 0.084], ["O", 0.0753, 0.5214, 0.4753], ["O", 0.5108, 0.6623, 0.5241], ["O", 0.1668, 0.3084, 0.5894], ["O", 0.7519, 0.072, 0.2876], ["Al", 0.7246, 0.1855, 0.974], ["Al", 0.9247, 0.7054, 0.8763], ["Al", 0.0275, 0.5518, 0.0824], ["Al", 0.7535, 0.0592, 0.4389], ["O", 0.8622, 0.1978, 0.9378], ["O", 0.8082, 0.7045, 0.1872], ["O", 0.906, 0.5514, 0.3329], ["O", 0.7945, 0.7351, 0.9463], ["O", 0.4817, 0.2232, 0.7516], ["O", 0.4369, 0.5935, 0.7309], ["Al", 0.8203, 0.5334, 0.4565], ["Al", 0.1615, 0.3405, 0.9428], ["O", 0.9913, 0.3109, 0.4417], ["O", 0.5004, 0.0401, 0.2612], ["Al", 0.3377, 0.8999, 0.79], ["Ba", 0.1977, 0.8998, 0.3412], ["Al", 0.2084, 0.674, 0.1968], ["Al", 0.8399, 0.0224, 0.176], ["Ba", 0.9038, 0.0307, 0.7459], ["Ba", 0.1911, 0.5937, 0.844], ["O", 0.6102, 0.6441, 0.0959], ["O", 0.0242, 0.6616, 0.9726]]}, "structure_after_r2scan": {"lattice_angstrom": [[11.86, -0.342, -0.01], [-0.342, 12.18, -0.136], [-0.01, -0.136, 11.987]], "sites_fractional": [["Ba", 0.8769, 0.3135, 0.2599], ["Al", 0.6769, 0.9687, 0.9722], ["Al", 0.0803, 0.8341, 0.6849], ["Al", 0.1652, 0.3618, 0.2394], ["Al", 0.9557, 0.9206, 0.451], ["O", 0.8011, 0.1704, 0.5131], ["O", 0.5968, 0.2351, 0.1954], ["O", 0.4631, 0.2226, 0.9869], ["Al", 0.0281, 0.579, 0.6045], ["Ba", 0.3078, 0.7263, 0.5249], ["O", 0.6983, 0.4692, 0.2192], ["O", 0.7862, 0.388, 0.4893], ["Al", 0.456, 0.734, 0.7941], ["O", 0.6611, 0.8697, 0.0743], ["O", 0.2092, 0.9078, 0.7213], ["O", 0.4395, 0.8386, 0.6971], ["O", 0.7506, 0.9284, 0.8564], ["O", 0.888, 0.4991, 0.0956], ["O", 0.2878, 0.3453, 0.161], ["Al", 0.0562, 0.1035, 0.2494], ["O", 0.0243, 0.9169, 0.5822], ["Al", 0.5575, 0.5592, 0.4269], ["Al", 0.3395, 0.4557, 0.0838], ["Al", 0.9889, 0.1546, 0.0046], ["Ba", 0.4454, 0.7853, 0.079], ["O", 0.982, 0.8041, 0.3659], ["Ba", 0.2843, 0.1449, 0.6423], ["O", 0.2968, 0.5888, 0.1135], ["O", 0.9353, 0.2875, 0.675], ["Al", 0.4852, 0.1359, 0.867], ["O", 0.3392, 0.7816, 0.8772], ["Al", 0.721, 0.739, 0.0771], ["Al", 0.4723, 0.0298, 0.4095], ["O", 0.4927, 0.5411, 0.2987], ["O", 0.1393, 0.2933, 0.8119], ["O", 0.9908, 0.8165, 0.8042], ["O", 0.7333, 0.7429, 0.7022], ["Ba", 0.6215, 0.837, 0.5435], ["O", 0.8124, 0.936, 0.4757], ["Ba", 0.0998, 0.8792, 0.0149], ["O", 0.0871, 0.4796, 0.214], ["Al", 0.0767, 0.3417, 0.6948], ["O", 0.6983, 0.6001, 0.4322], ["Al", 0.8175, 0.5555, 0.2083], ["Al", 0.9363, 0.7743, 0.2319], ["O", 0.008, 0.0312, 0.3656], ["O", 0.1098, 0.6995, 0.6408], ["O", 0.0479, 0.0524, 0.928], ["O", 0.0796, 0.4726, 0.9709], ["Al", 0.5577, 0.3009, 0.0757], ["Al", 0.6231, 0.0984, 0.2151], ["O", 0.6092, 0.0431, 0.4717], ["O", 0.88, 0.5889, 0.5776], ["O", 0.3802, 0.0278, 0.8545], ["O", 0.3979, 0.9068, 0.4421], ["O", 0.0897, 0.2614, 0.0297], ["Al", 0.8831, 0.2919, 0.5368], ["Ba", 0.6044, 0.2532, 0.569], ["O", 0.6535, 0.5225, 0.6979], ["O", 0.412, 0.15, 0.466], ["O", 0.2247, 0.391, 0.3712], ["O", 0.2508, 0.8064, 0.1567], ["O", 0.5718, 0.7592, 0.879], ["O", 0.0865, 0.242, 0.2578], ["O", 0.9051, 0.8934, 0.1581], ["Ba", 0.4157, 0.3247, 0.346], ["Ba", 0.8788, 0.4078, 0.8836], ["O", 0.1601, 0.0319, 0.1828], ["Al", 0.1216, 0.3809, 0.4711], ["Al", 0.7101, 0.7884, 0.8375], ["Al", 0.0637, 0.5753, 0.3334], ["O", 0.8727, 0.5931, 0.7976], ["O", 0.1943, 0.6614, 0.3391], ["O", 0.0651, 0.4845, 0.7036], ["O", 0.676, 0.3112, 0.985], ["O", 0.5124, 0.4483, 0.5223], ["O", 0.6189, 0.087, 0.9074], ["Al", 0.5273, 0.5548, 0.6305], ["Al", 0.7792, 0.6091, 0.6881], ["Al", 0.5768, 0.531, 0.1805], ["Ba", 0.4974, 0.4126, 0.8505], ["O", 0.9408, 0.1156, 0.1445], ["O", 0.4934, 0.4325, 0.0905], ["O", 0.045, 0.6748, 0.1871], ["Ba", 0.2645, 0.1437, 0.0448], ["O", 0.2974, 0.4163, 0.9466], ["O", 0.7215, 0.0731, 0.0841], ["O", 0.0794, 0.5248, 0.4757], ["O", 0.5052, 0.654, 0.5277], ["O", 0.1718, 0.3145, 0.5873], ["O", 0.7521, 0.0672, 0.2874], ["Al", 0.7239, 0.18, 0.9742], ["Al", 0.9251, 0.705, 0.878], ["Al", 0.0245, 0.5582, 0.0776], ["Al", 0.7528, 0.0552, 0.4385], ["O", 0.8628, 0.1866, 0.9339], ["O", 0.8104, 0.6982, 0.1884], ["O", 0.9042, 0.5466, 0.3332], ["O", 0.7947, 0.7344, 0.9471], ["O", 0.4843, 0.2205, 0.7512], ["O", 0.4335, 0.5964, 0.7393], ["Al", 0.8148, 0.5263, 0.456], ["Al", 0.1543, 0.3575, 0.9414], ["O", 0.99, 0.3176, 0.4423], ["O", 0.5027, 0.0306, 0.2615], ["Al", 0.3386, 0.9003, 0.7872], ["Ba", 0.206, 0.9092, 0.3367], ["Al", 0.2115, 0.6747, 0.1958], ["Al", 0.8358, 0.0138, 0.1748], ["Ba", 0.9195, 0.0366, 0.7528], ["Ba", 0.1957, 0.6031, 0.8413], ["O", 0.605, 0.6463, 0.1006], ["O", 0.0253, 0.6703, 0.9747]]}, "run_times": ["r²SCAN and HSE06 on the channel's crystal in our DFT code (8 atoms): 8 s on 16 vCPUs (Intel Xeon).", "melt and quench of the insulator on the channel with PET-MAD, 10 runs (281 atoms): 620 to 1,746 s each on 16 vCPUs (AMD EPYC, Intel Xeon).", "r²SCAN relaxation of the stack in our DFT code, 10 runs (377 atoms): 196 to 502 s each on 16 vCPUs (Intel Xeon).", "melt, quench and vibrations of the glass with PET-MAD, on its energy's gradient, 6 runs (113 atoms): 2,256 to 2,807 s each on 4 vCPUs (Intel Xeon).", "r²SCAN relaxation of the glass in our DFT code, 6 runs (113 atoms): 112 to 274 s each on 16 vCPUs (AMD EPYC, Intel Xeon).", "levels of the glass in our DFT code, once with HSE06 and twice with dielectric-dependent PBE0, 6 runs (113 atoms): 179 to 450 s each on 16 vCPUs (AMD EPYC, Intel Xeon)."]}